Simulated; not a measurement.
{"formula": "SrSe", "space_group": "Fm-3m", "property": "the optical frequencies, with the atoms that move in each", "method": {"name": "lattice dynamics at Γ, starting from the crystal as relaxed in PBE0", "program": "our DFT code", "run_in": "PBE0", "as_run": ["Our DFT code calculated the vibrations at Γ by perturbation theory in PBE0, for the relaxed crystal."], "in_general": "The harmonic frequencies at the zone centre of the primitive cell are calculated in the ground state's own method and magnetic order, for a metal or an insulator. They leave out the longitudinal shift, anharmonicity and the rest of the zone, so they can't show that a crystal is stable. Against 15 or more crystals' measurements, r²SCAN's and HSE06's highest frequency was typically 2 or 3% off, more if soft. Our DFT code gives the force constants, or VASP the forces on displaced atoms, from which our own scripts take them. The scripts impose the crystal's symmetry and the acoustic sum rule, and find the modes."}, "notes": ["Our DFT code calculated the vibrations at Γ by perturbation theory in PBE0, for the relaxed crystal."], "structure": {"cell": {"a": 6.268}, "sites": [["Sr", "4a", 0, 0, 0], ["Se", "4b", 0.5, 0.5, 0.5]], "relaxed_in": "PBE0", "starting_structure": "a measured one from the Crystallography Open Database"}, "values": {"lowest_optical_vibration_at_Γ_in_cm⁻¹": 134, "highest_vibration_at_Γ_without_the_longitudinal_shift_in_cm⁻¹": 134}, "notes_on_the_results": {"notes": ["Optical vibrations at Γ in cm⁻¹: 134 (×3). Its kinetic energy is 53% Se and 47% Sr. In a polar crystal these are the transverse frequencies.", "Each element's frequency in cm⁻¹, if one of its atoms moved in every primitive cell, all in step, with the other atoms held, as a root mean square over sites and directions: Sr 92 and Se 97. The root mean square of all the frequencies at Γ, with the three acoustic ones as zero, is 94 cm⁻¹."]}, "run_times": {"this_calculation": ["Our DFT code, PBE0 DFPT Γ-point phonons with their ground state (2 atoms, 5×5×5 k-mesh): 20 s on 16 vCPUs (Intel Xeon)."]}}